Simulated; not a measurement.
{"subject": "Diffusion of V along the Σ5 (210)[001] symmetric tilt boundary of Mo (bcc)", "series": ["Solutes and the host's own atoms diffusing along the Σ5 (210)[001] symmetric tilt boundary of Mo (bcc), in which the moving element changes", "Diffusion of V along grain boundaries of Mo (bcc), in which the boundary changes", "Diffusion of V along the Σ5 (210)[001] symmetric tilt boundary of metals, in which the host changes"], "method": "Plane-wave PAW r²SCAN, at a cutoff of 450 eV, with no spin–orbit coupling, zero-point energy, tunnelling or entropy. The periodic cell has 146 sites and one defect, 7.0 Å from its images. Its size is fixed, as are the atoms at its second boundary, 13.1 Å away. The perfect crystal's cell has 128 sites, and meshes that are about as dense. A learned potential proposed the defect's forms and the hops between them, some of several atoms at once, within about 4.5 Å of the boundary. An optimiser of ours then relaxed on r²SCAN's forces the forms that might be lowest, and the forms and saddles of the lowest routes, aiming at 0.03 eV/Å, on 4 k-points and with a Gaussian smearing of 0.25 eV. It passed by those of the host's hops that the potential, corrected by the case's DFT results, put about 0.3 eV or more under their route's top. For some lesser hop it found only a path that stays under the route's top, and no saddle. Hops in which atoms pass from site to site in a ring round the cell were left out. Each relaxed hop was traced from end to end, in steps that move no atom by more than about 1 Å, so a short one may have no points but its ends and its top. No frequencies were calculated. Each energy is a single point on 24 k-points, with a search for lower electronic states, extrapolated from a smearing of 0.15 eV. There the program solves a few k-points and interpolates to the rest, and the search's trials take a coarser mesh. The other methods are such single points on r²SCAN's deciding structures, on 24 k-points, scaled to their own volume of Mo: PBEsol (360 eV, lengths × 0.9932) and RPBE (360 eV, lengths × 1.008). Lengths, charges and moments are r²SCAN's. A route is a chain of hops that carries V on without end, at least partly along the named direction, and its migration barrier is its highest point over that defect's lowest form. A guest and its vacancy or extra atom travel together, within about half the cell's width, so routes on which they part are left out. Each activation energy counts from the lowest state in its own cell, so where the boundary binds the mover it can have a higher one than the crystal and still carry more. An activation energy adds the cost of forming that defect from the lowest state of V in the same cell, with the host's atoms taken from or given to the perfect crystal.", "known_errors": "In random cases without a gap, a second search, twice as hard and on another potential, changed the easiest direction's value by 0.03 eV on average (2% of the mean value), and by over 0.1 eV in 4 of 32, and the other direction's by 0.02 eV on average (1% of the mean value), and by over 0.1 eV in 3 of 32. In tests, mostly of metals' grain boundaries, a new search in a cell of about twice the area changed the easiest direction's value by 0.15 eV on average (8% of the mean value), and by over 0.1 eV in 7 of 12, and the other direction's by 0.13 eV on average (6% of the mean value), and by over 0.1 eV in 3 of 11. One ordered boundary or interface at 0 K isn't a real one, which is more disordered and has many routes.", "lab_check": "This sort missed its lab check, of activation energies in metals. Differences between guests in one metal were off by 0.41 eV, or 148% of their measured size. Differences between metals' self-diffusion were off by 0.50 eV, or 54% of their measured size. Most guests' measurements are of the triple product, which includes segregation, and were compared with the route's top over the guest in the perfect crystal. The median of three of our higher-energy boundaries stood for a polycrystal. Each was taken in its easiest direction, though a real polycrystal needs the harder ones too.", "clean_boundary": {"method": "r²SCAN", "crystal": "bcc", "sigma": 5, "disorientation_deg": 36.87, "energy_J_m2": 2.16, "excess_volume_A": 0.24, "work_of_separation_J_m2": 4.6, "roomiest_hole_radius_A": 2.07, "roomiest_hole_radius_in_the_bulk_A": 1.76, "repeat_in_coincidence_cells": 4, "found_by": "A search of 8,089 trials on interatomic potentials, ranked by the learned PET-MAD, varied the grains' slide, the boundary's number of atoms and its repeat, at the crystal's composition. r²SCAN relaxed the lowest candidates, and this is the lowest of those that ended soundly, or the simplest that ties with it. Another form lies within 3% of its energy."}, "doubts": ["Some of these results are doubtful; see the notes after them."], "in_the_perfect_crystal": [{"defect": "V on a site", "searched": {"PET-MAD": {"starts": 5, "forms": 1}, "r²SCAN": {"forms": 1}}, "forms": [{"form": "A", "V": {"neighbours_A": {"Mo": [2.71, 2.71, 2.71, 2.71, 2.71, 2.71, 2.71, 2.71, 3.14, 3.14, 3.14, 3.14, 3.14, 3.14]}, "next_atom_beyond_those_A": 4.45, "Voronoi_volume_A3": 15.4, "from_the_nearest_Mo_site_A": 0.0, "Bader_charge_e": 0.74, "moment_muB": 0.0}, "over_the_lowest_form_eV": {"r²SCAN": 0.0}}], "lowest_form_over_the_lowest_state_of_V_here_eV": {"r²SCAN": 0.0, "PBEsol": 0.0, "RPBE": 0.0}}, {"defect": "V in place of Mo, with one Mo vacancy", "searched": {"PET-MAD": {"starts": 25, "forms": 7, "paths": 17}, "r²SCAN": {"forms": 7, "paths": 2, "further_tops_looked_at": 2}}, "forms": [{"form": "A", "V": {"neighbours_A": {"Mo": [2.71, 2.71, 2.71, 2.71, 2.71, 2.71, 2.71, 2.71, 3.14, 3.14, 3.14, 3.14, 3.14, 3.14]}, "next_atom_beyond_those_A": 4.45, "Voronoi_volume_A3": 15.4, "from_the_nearest_Mo_site_A": 0.0, "Bader_charge_e": 0.74, "moment_muB": 0.0}, "emptiest_Mo_site_before_it_was_emptied": {"neighbours_A": {"Mo": [2.73, 2.73, 2.73, 2.73, 2.73, 2.73, 2.73, 2.73, 3.15, 3.15, 3.15, 3.15, 3.15, 3.15]}, "next_atom_beyond_those_A": 4.46, "Voronoi_volume_A3": 15.6}, "nearest_atom_to_that_site_now_A": 2.71, "V_to_that_A": 7.04, "over_the_lowest_form_eV": {"r²SCAN": 0.0}}, {"form": "B", "V": {"neighbours_A": {"Mo": [2.71, 2.71, 2.71, 2.71, 2.71, 2.71, 2.71, 2.73, 3.13, 3.13, 3.13, 3.13, 3.13, 3.15]}, "next_atom_beyond_those_A": 4.45, "Voronoi_volume_A3": 15.4, "from_the_nearest_Mo_site_A": 0.0, "Bader_charge_e": 0.74, "moment_muB": 0.0}, "emptiest_Mo_site_before_it_was_emptied": {"neighbours_A": {"Mo": [2.73, 2.73, 2.73, 2.73, 2.73, 2.73, 2.73, 2.73, 3.15, 3.15, 3.15, 3.15, 3.15, 3.15]}, "next_atom_beyond_those_A": 4.46, "Voronoi_volume_A3": 15.6}, "nearest_atom_to_that_site_now_A": 2.71, "V_to_that_A": 5.23, "over_the_lowest_form_eV": {"r²SCAN": 0.01}}, {"form": "C", "V": {"neighbours_A": {"Mo": [2.71, 2.71, 2.71, 2.71, 2.71, 2.71, 2.71, 2.71, 3.13, 3.13, 3.13, 3.13, 3.14, 3.14]}, "next_atom_beyond_those_A": 4.45, "Voronoi_volume_A3": 15.4, "from_the_nearest_Mo_site_A": 0.0, "Bader_charge_e": 0.75, "moment_muB": 0.0}, "emptiest_Mo_site_before_it_was_emptied": {"neighbours_A": {"Mo": [2.73, 2.73, 2.73, 2.73, 2.73, 2.73, 2.73, 2.73, 3.15, 3.15, 3.15, 3.15, 3.15, 3.15]}, "next_atom_beyond_those_A": 4.46, "Voronoi_volume_A3": 15.6}, "nearest_atom_to_that_site_now_A": 2.71, "V_to_that_A": 4.45, "over_the_lowest_form_eV": {"r²SCAN": 0.04}}, {"form": "D", "V": {"neighbours_A": {"Mo": [2.7, 2.7, 2.7, 2.7, 2.7, 2.7, 2.72, 3.12, 3.12, 3.12, 3.14, 3.14, 3.14]}, "next_atom_beyond_those_A": 4.44, "Voronoi_volume_A3": 16.8, "from_the_nearest_Mo_site_A": 0.0, "Bader_charge_e": 0.75, "moment_muB": 0.0}, "emptiest_Mo_site_before_it_was_emptied": {"neighbours_A": {"Mo": [2.73, 2.73, 2.73, 2.73, 2.73, 2.73, 2.73, 2.73, 3.15, 3.15, 3.15, 3.15, 3.15, 3.15]}, "next_atom_beyond_those_A": 4.46, "Voronoi_volume_A3": 15.6}, "nearest_atom_to_that_site_now_A": 2.69, "V_to_that_A": 2.73, "over_the_lowest_form_eV": {"r²SCAN": 0.18}}], "lowest_form_over_the_lowest_state_of_V_here_eV": {"r²SCAN": 3.07, "PBEsol": 2.99, "RPBE": 2.77}, "main_hops": [{"hop": 1, "between_forms": ["D", "one that isn't listed"], "atoms_that_move_A": [["Mo", 2.67]], "Mo_at_the_top": {"neighbours_A": {"Mo": [2.62, 2.63, 2.68, 2.72, 2.73], "V": [2.68]}, "next_atom_beyond_those_A": 3.17, "Voronoi_volume_A3": 19.2, "Bader_charge_e": 0.06, "moment_muB": -0.0}, "top_over_the_lowest_form_eV": {"r²SCAN": 1.44}}, {"hop": 2, "between_forms": ["D", "D"], "atoms_that_move_A": [["V", 2.73]], "V_at_the_top": {"neighbours_A": {"Mo": [2.64, 2.64, 2.64, 2.65, 2.65, 2.65]}, "next_atom_beyond_those_A": 3.37, "Voronoi_volume_A3": 19.1, "Bader_charge_e": 0.76, "moment_muB": 0.6}, "top_over_its_two_ends_eV": {"r²SCAN": [1.33, 1.33]}, "top_over_the_lowest_form_eV": {"r²SCAN": 1.51}}], "lowest_route_in_any_direction": {"hops_in_a_repeat": 5, "repeat_A": 2.74, "highest_hop": 2, "migration_barrier_eV": {"r²SCAN": 1.51, "PBEsol": 1.41, "RPBE": 1.32}}}, {"defect": "V as an interstitial, or on a site beside an interstitial Mo atom", "not_calculated": "The learned potential put this defect's forms, and any routes that it found, over 1 eV above another's."}], "at_the_boundary": [{"defect": "V on a site", "searched": {"PET-MAD": {"starts": 43, "forms": 27}, "r²SCAN": {"forms": 12}}, "forms": [{"form": "A", "V": {"height_A": 0.33, "neighbours_A": {"Mo": [2.44, 2.51, 2.57, 2.61, 2.62, 2.71, 2.75, 2.91, 2.97]}, "next_atom_beyond_those_A": 3.25, "Voronoi_volume_A3": 15.0, "from_the_nearest_Mo_site_A": 0.08, "Bader_charge_e": 0.58, "moment_muB": 0.0}, "over_the_lowest_form_eV": {"r²SCAN": 0.0}}, {"form": "B", "V": {"height_A": 2.48, "neighbours_A": {"Mo": [2.55, 2.58, 2.61, 2.69, 2.7, 2.71, 2.74, 2.8, 3.03, 3.03, 3.11, 3.12, 3.14]}, "next_atom_beyond_those_A": 4.29, "Voronoi_volume_A3": 14.8, "from_the_nearest_Mo_site_A": 0.14, "Bader_charge_e": 0.69, "moment_muB": 0.0}, "over_the_lowest_form_eV": {"r²SCAN": 0.04}}, {"form": "C", "V": {"height_A": 3.1, "neighbours_A": {"Mo": [2.63, 2.64, 2.69, 2.69, 2.7, 2.71, 2.71, 2.72, 3.09, 3.1, 3.13, 3.13, 3.21, 3.31]}, "next_atom_beyond_those_A": 4.14, "Voronoi_volume_A3": 15.1, "from_the_nearest_Mo_site_A": 0.01, "Bader_charge_e": 0.73, "moment_muB": 0.0}, "over_the_lowest_form_eV": {"r²SCAN": 0.06}}], "lowest_form_over_the_lowest_state_of_V_here_eV": {"r²SCAN": 0.0, "PBEsol": 0.0, "RPBE": 0.0}}, {"defect": "V in place of Mo, with one Mo vacancy", "searched": {"PET-MAD": {"starts": 329, "forms": 399, "paths": 410}, "r²SCAN": {"forms": 49, "paths": 14, "further_tops_looked_at": 14}}, "forms": [{"form": "A", "V": {"height_A": 1.03, "neighbours_A": {"Mo": [2.46, 2.61, 2.63, 2.64, 2.66, 2.67, 2.79, 2.98, 3.08, 3.11, 3.14, 3.15, 3.29]}, "next_atom_beyond_those_A": 4.11, "Voronoi_volume_A3": 15.0, "from_the_nearest_Mo_site_A": 0.05, "Bader_charge_e": 0.64, "moment_muB": 0.0}, "emptiest_Mo_site_before_it_was_emptied": {"height_A": 0.29, "neighbours_A": {"Mo": [2.51, 2.57, 2.59, 2.64, 2.72, 2.76, 2.78, 2.94, 3.03]}, "next_atom_beyond_those_A": 3.26, "Voronoi_volume_A3": 15.8}, "nearest_atom_to_that_site_now_A": 1.48, "V_to_that_A": 4.15, "host_atoms_well_off_their_sites": 1, "over_the_lowest_form_eV": {"r²SCAN": 0.0}}, {"form": "B", "V": {"height_A": 2.34, "neighbours_A": {"Mo": [2.56, 2.63, 2.67, 2.68, 2.7, 2.73, 2.73, 2.78, 3.07, 3.09, 3.11, 3.13, 3.14]}, "next_atom_beyond_those_A": 4.17, "Voronoi_volume_A3": 15.1, "from_the_nearest_Mo_site_A": 0.1, "Bader_charge_e": 0.7, "moment_muB": 0.0}, "emptiest_Mo_site_before_it_was_emptied": {"height_A": 0.29, "neighbours_A": {"Mo": [2.51, 2.57, 2.59, 2.64, 2.72, 2.76, 2.78, 2.94, 3.03]}, "next_atom_beyond_those_A": 3.26, "Voronoi_volume_A3": 15.8}, "nearest_atom_to_that_site_now_A": 1.51, "V_to_that_A": 4.12, "host_atoms_well_off_their_sites": 2, "over_the_lowest_form_eV": {"r²SCAN": 0.05}}, {"form": "C", "V": {"height_A": 3.67, "neighbours_A": {"Mo": [2.68, 2.68, 2.69, 2.71, 2.73, 2.76, 2.85, 2.89, 3.02, 3.08, 3.12, 3.14, 3.14, 3.18]}, "next_atom_beyond_those_A": 4.35, "Voronoi_volume_A3": 15.7, "from_the_nearest_Mo_site_A": 0.09, "Bader_charge_e": 0.76, "moment_muB": 0.0}, "emptiest_Mo_site_before_it_was_emptied": {"height_A": 0.29, "neighbours_A": {"Mo": [2.51, 2.57, 2.59, 2.64, 2.72, 2.76, 2.78, 2.94, 3.03]}, "next_atom_beyond_those_A": 3.26, "Voronoi_volume_A3": 15.8}, "nearest_atom_to_that_site_now_A": 1.54, "V_to_that_A": 6.71, "host_atoms_well_off_their_sites": 2, "over_the_lowest_form_eV": {"r²SCAN": 0.07}}, {"form": "D", "V": {"height_A": 2.33, "neighbours_A": {"Mo": [2.45, 2.61, 2.66, 2.71, 2.71, 2.79, 2.8, 3.02, 3.05, 3.12, 3.13, 3.14]}, "next_atom_beyond_those_A": 3.73, "Voronoi_volume_A3": 15.8, "from_the_nearest_Mo_site_A": 0.2, "Bader_charge_e": 0.64, "moment_muB": 0.0}, "emptiest_Mo_site_before_it_was_emptied": {"height_A": 0.29, "neighbours_A": {"Mo": [2.51, 2.57, 2.59, 2.64, 2.72, 2.76, 2.78, 2.94, 3.03]}, "next_atom_beyond_those_A": 3.26, "Voronoi_volume_A3": 15.8}, "nearest_atom_to_that_site_now_A": 1.5, "V_to_that_A": 2.77, "host_atoms_well_off_their_sites": 2, "over_the_lowest_form_eV": {"r²SCAN": 0.09}}, {"form": "E", "V": {"height_A": 2.32, "neighbours_A": {"Mo": [2.45, 2.62, 2.66, 2.7, 2.71, 2.79, 2.79, 3.02, 3.05, 3.12, 3.13, 3.13]}, "next_atom_beyond_those_A": 3.75, "Voronoi_volume_A3": 15.8, "from_the_nearest_Mo_site_A": 0.15, "Bader_charge_e": 0.64, "moment_muB": 0.0}, "emptiest_Mo_site_before_it_was_emptied": {"height_A": 0.13, "neighbours_A": {"Mo": [2.51, 2.57, 2.58, 2.64, 2.73, 2.82, 2.86, 3.0, 3.04]}, "next_atom_beyond_those_A": 3.26, "Voronoi_volume_A3": 16.4}, "nearest_atom_to_that_site_now_A": 1.34, "V_to_that_A": 5.76, "host_atoms_well_off_their_sites": 1, "over_the_lowest_form_eV": {"r²SCAN": 0.13}}, {"form": "F", "V": {"height_A": 0.16, "neighbours_A": {"Mo": [2.47, 2.59, 2.71, 2.74, 2.77, 2.92, 2.94, 2.98, 3.11, 3.18, 3.21, 3.25]}, "next_atom_beyond_those_A": 3.69, "Voronoi_volume_A3": 17.0, "from_the_nearest_Mo_site_A": 0.42, "Bader_charge_e": 0.74, "moment_muB": 0.0}, "emptiest_Mo_site_before_it_was_emptied": {"height_A": 0.29, "neighbours_A": {"Mo": [2.51, 2.57, 2.59, 2.64, 2.72, 2.76, 2.78, 2.94, 3.03]}, "next_atom_beyond_those_A": 3.26, "Voronoi_volume_A3": 15.8}, "nearest_atom_to_that_site_now_A": 1.48, "V_to_that_A": 4.61, "host_atoms_well_off_their_sites": 2, "over_the_lowest_form_eV": {"r²SCAN": 0.29}}, {"form": "G", "V": {"height_A": 0.66, "neighbours_A": {"Mo": [2.67, 2.7, 2.75, 2.78, 2.9, 2.92, 2.93, 3.0, 3.15, 3.18, 3.23, 3.27]}, "next_atom_beyond_those_A": 3.5, "Voronoi_volume_A3": 18.0, "from_the_nearest_Mo_site_A": 0.95, "Bader_charge_e": 0.73, "moment_muB": 0.0}, "emptiest_Mo_site_before_it_was_emptied": {"height_A": 0.29, "neighbours_A": {"Mo": [2.51, 2.57, 2.59, 2.64, 2.72, 2.76, 2.78, 2.94, 3.03]}, "next_atom_beyond_those_A": 3.26, "Voronoi_volume_A3": 15.8}, "nearest_atom_to_that_site_now_A": 1.57, "V_to_that_A": 2.08, "host_atoms_well_off_their_sites": 2, "over_the_lowest_form_eV": {"r²SCAN": 0.48}}], "lowest_form_over_the_lowest_state_of_V_here_eV": {"r²SCAN": 0.71, "PBEsol": 0.68, "RPBE": 0.6}, "main_hops": [{"hop": 1, "between_forms": ["one that isn't listed", "one that isn't listed"], "atoms_that_move_A": [["V", 2.68], ["Mo", 2.4], ["Mo", 1.14], ["Mo", 1.11], ["Mo", 1.08]], "V_at_the_top": {"height_A": 0.7, "neighbours_A": {"Mo": [2.43, 2.46, 2.64, 2.7, 2.71, 2.81, 2.93, 2.96, 3.07]}, "next_atom_beyond_those_A": 3.43, "Voronoi_volume_A3": 17.4, "Bader_charge_e": 0.61, "moment_muB": 0.0}, "top_over_the_lowest_form_eV": {"r²SCAN": 1.63}}, {"hop": 2, "between_forms": ["one that isn't listed", "one that isn't listed"], "atoms_that_move_A": [["V", 2.52], ["Mo", 2.34]], "V_at_the_top": {"height_A": 0.24, "neighbours_A": {"Mo": [2.45, 2.48, 2.57, 2.58, 2.76, 2.8, 2.83, 3.02]}, "next_atom_beyond_those_A": 3.24, "Voronoi_volume_A3": 16.3, "Bader_charge_e": 0.57, "moment_muB": 0.0}, "top_over_the_lowest_form_eV": {"r²SCAN": 1.64}}, {"hop": 3, "between_forms": ["one that isn't listed", "D"], "atoms_that_move_A": [["V", 2.72], ["Mo", 2.43], ["Mo", 2.18], ["Mo", 2.17], ["Mo", 2.09], ["Mo", 0.93]], "V_at_the_top": {"height_A": 0.28, "neighbours_A": {"Mo": [2.46, 2.48, 2.57, 2.58, 2.73, 2.75, 2.86, 3.0]}, "next_atom_beyond_those_A": 3.22, "Voronoi_volume_A3": 16.3, "Bader_charge_e": 0.56, "moment_muB": 0.0}, "top_over_the_lowest_form_eV": {"r²SCAN": 1.65}}, {"hop": 4, "between_forms": ["E", "F"], "atoms_that_move_A": [["V", 2.52], ["Mo", 2.35]], "V_at_the_top": {"height_A": 0.76, "neighbours_A": {"Mo": [2.44, 2.45, 2.63, 2.69, 2.7, 2.84, 2.93, 2.98, 3.07]}, "next_atom_beyond_those_A": 3.47, "Voronoi_volume_A3": 17.4, "Bader_charge_e": 0.62, "moment_muB": -0.0}, "top_over_its_two_ends_eV": {"r²SCAN": [1.52, 1.35]}, "top_over_the_lowest_form_eV": {"r²SCAN": 1.65}}, {"hop": 5, "between_forms": ["G", "D"], "atoms_that_move_A": [["V", 2.97], ["Mo", 2.84]], "V_at_the_top": {"height_A": 0.14, "neighbours_A": {"Mo": [2.21, 2.42, 2.52, 2.68, 2.7, 2.72, 2.74]}, "next_atom_beyond_those_A": 2.97, "Voronoi_volume_A3": 14.8, "Bader_charge_e": 0.39, "moment_muB": 0.0}, "top_over_its_two_ends_eV": {"r²SCAN": [2.55, 2.94]}, "top_over_the_lowest_form_eV": {"r²SCAN": 3.03}}], "lowest_route_along_[001]": {"hops_in_a_repeat": 34, "repeat_A": {"[001]": 12.6, "[1-20]": 0.0}, "highest_hop": 4, "migration_barrier_eV": {"r²SCAN": 1.65, "PBEsol": 1.64, "RPBE": 1.52}}, "lowest_route_along_[1-20]": {"hops_in_a_repeat": 18, "repeat_A": {"[001]": 0.0, "[1-20]": 7.04}, "highest_hop": 5, "migration_barrier_eV": {"r²SCAN": 3.03, "PBEsol": 3.03, "RPBE": 2.84}}}, {"defect": "V as an interstitial, or on a site beside an interstitial Mo atom", "searched": {"PET-MAD": {"starts": 340, "forms": 160, "paths": 813}, "r²SCAN": {"forms": 26, "paths": 15, "further_tops_looked_at": 18}}, "forms": [{"form": "A", "V": {"height_A": 0.0, "neighbours_A": {"Mo": [2.24, 2.24]}, "next_atom_beyond_those_A": 2.5, "Voronoi_volume_A3": 13.6, "from_the_nearest_Mo_site_A": 1.75, "Bader_charge_e": 0.35, "moment_muB": 0.0}, "over_the_lowest_form_eV": {"r²SCAN": 0.0}}, {"form": "B", "V": {"height_A": 2.23, "neighbours_A": {"Mo": [2.19, 2.42, 2.42]}, "next_atom_beyond_those_A": 2.66, "Voronoi_volume_A3": 13.5, "from_the_nearest_Mo_site_A": 0.73, "Bader_charge_e": 0.45, "moment_muB": 0.0}, "Mo_atom_farthest_off_a_site": {"height_A": 0.1, "neighbours_A": {"V": [2.19], "Mo": [2.54, 2.54, 2.59]}, "next_atom_beyond_those_A": 2.85, "Voronoi_volume_A3": 15.6, "from_the_nearest_Mo_site_A": 1.48}, "V_to_that_A": 2.19, "host_atoms_well_off_their_sites": 1, "over_the_lowest_form_eV": {"r²SCAN": 0.01}}, {"form": "C", "V": {"height_A": 2.23, "neighbours_A": {"Mo": [2.19, 2.41, 2.43, 2.66, 2.66, 2.74, 2.74, 2.81]}, "next_atom_beyond_those_A": 2.93, "Voronoi_volume_A3": 13.5, "from_the_nearest_Mo_site_A": 0.76, "Bader_charge_e": 0.45, "moment_muB": 0.0}, "Mo_atom_farthest_off_a_site": {"height_A": 0.09, "neighbours_A": {"V": [2.19], "Mo": [2.53, 2.56, 2.59]}, "next_atom_beyond_those_A": 2.86, "Voronoi_volume_A3": 15.6, "from_the_nearest_Mo_site_A": 1.45}, "V_to_that_A": 2.19, "host_atoms_well_off_their_sites": 1, "over_the_lowest_form_eV": {"r²SCAN": 0.04}}, {"form": "D", "V": {"height_A": 0.01, "neighbours_A": {"Mo": [2.24, 2.24]}, "next_atom_beyond_those_A": 2.49, "Voronoi_volume_A3": 13.6, "from_the_nearest_Mo_site_A": 1.69, "Bader_charge_e": 0.35, "moment_muB": 0.0}, "over_the_lowest_form_eV": {"r²SCAN": 0.06}}, {"form": "E", "V": {"height_A": 2.22, "neighbours_A": {"Mo": [2.19, 2.41, 2.43, 2.66, 2.67, 2.73, 2.74, 2.8]}, "next_atom_beyond_those_A": 2.93, "Voronoi_volume_A3": 13.5, "from_the_nearest_Mo_site_A": 0.83, "Bader_charge_e": 0.45, "moment_muB": 0.0}, "Mo_atom_farthest_off_a_site": {"height_A": 0.09, "neighbours_A": {"V": [2.19], "Mo": [2.52, 2.57, 2.59]}, "next_atom_beyond_those_A": 2.86, "Voronoi_volume_A3": 15.6, "from_the_nearest_Mo_site_A": 1.37}, "V_to_that_A": 2.19, "host_atoms_well_off_their_sites": 6, "over_the_lowest_form_eV": {"r²SCAN": 0.14}}, {"form": "F", "V": {"height_A": 1.12, "neighbours_A": {"Mo": [2.51, 2.52, 2.59, 2.63, 2.63, 2.7, 2.82, 2.95, 3.05, 3.08]}, "next_atom_beyond_those_A": 3.15, "Voronoi_volume_A3": 15.1, "from_the_nearest_Mo_site_A": 0.12, "Bader_charge_e": 0.64, "moment_muB": 0.0}, "Mo_atom_farthest_off_a_site": {"height_A": 0.01, "neighbours_A": {"Mo": [2.32, 2.32, 2.55, 2.61, 2.77, 2.79, 2.91, 2.93, 2.93, 2.97]}, "next_atom_beyond_those_A": 3.82, "Voronoi_volume_A3": 14.5, "from_the_nearest_Mo_site_A": 1.68}, "V_to_that_A": 3.85, "host_atoms_well_off_their_sites": 1, "over_the_lowest_form_eV": {"r²SCAN": 0.69}}, {"form": "G", "V": {"height_A": 1.12, "neighbours_A": {"Mo": [2.35, 2.46, 2.49, 2.51, 2.52, 2.59, 2.66]}, "next_atom_beyond_those_A": 2.98, "Voronoi_volume_A3": 13.7, "from_the_nearest_Mo_site_A": 1.41, "Bader_charge_e": 0.5, "moment_muB": 0.0}, "Mo_atom_farthest_off_a_site": {"height_A": 0.04, "neighbours_A": {"V": [2.49], "Mo": [2.57, 2.59, 2.64, 2.64, 2.65, 2.65]}, "next_atom_beyond_those_A": 2.95, "Voronoi_volume_A3": 15.5, "from_the_nearest_Mo_site_A": 1.44}, "V_to_that_A": 2.49, "host_atoms_well_off_their_sites": 7, "over_the_lowest_form_eV": {"r²SCAN": 0.84}}], "lowest_form_over_the_lowest_state_of_V_here_eV": {"r²SCAN": 1.54, "PBEsol": 1.57, "RPBE": 1.51}, "main_hops": [{"hop": 1, "between_forms": ["one that isn't listed", "A"], "atoms_that_move_A": [["V", 1.58], ["Mo", 1.13], ["Mo", 1.13], ["Mo", 1.06], ["Mo", 0.92], ["Mo", 0.92]], "V_at_the_top": {"height_A": 0.02, "neighbours_A": {"Mo": [2.2, 2.27]}, "next_atom_beyond_those_A": 2.52, "Voronoi_volume_A3": 14.5, "Bader_charge_e": 0.45, "moment_muB": 0.0}, "top_over_the_lowest_form_eV": {"r²SCAN": 0.43}}, {"hop": 2, "between_forms": ["one that isn't listed", "one that isn't listed"], "atoms_that_move_A": [["V", 2.18], ["Mo", 1.31], ["Mo", 1.24], ["Mo", 1.2], ["Mo", 1.02], ["Mo", 0.96]], "V_at_the_top": {"height_A": 0.06, "neighbours_A": {"Mo": [2.16, 2.38, 2.51, 2.61, 2.62]}, "next_atom_beyond_those_A": 2.94, "Voronoi_volume_A3": 14.8, "Bader_charge_e": 0.46, "moment_muB": 0.0}, "top_over_the_lowest_form_eV": {"r²SCAN": 0.48}}, {"hop": 3, "between_forms": ["D", "D"], "atoms_that_move_A": [["V", 3.13]], "V_at_the_top": {"height_A": 0.06, "neighbours_A": {"Mo": [2.16, 2.38, 2.51, 2.61, 2.62]}, "next_atom_beyond_those_A": 2.94, "Voronoi_volume_A3": 14.8, "Bader_charge_e": 0.46, "moment_muB": 0.0}, "top_over_its_two_ends_eV": {"r²SCAN": [0.43, 0.43]}, "top_over_the_lowest_form_eV": {"r²SCAN": 0.49}}, {"hop": 4, "between_forms": ["F", "G"], "atoms_that_move_A": [["Mo", 1.52], ["V", 1.37], ["Mo", 1.22], ["Mo", 0.82]], "V_at_the_top": {"height_A": 1.14, "neighbours_A": {"Mo": [2.38, 2.47, 2.48, 2.51, 2.73, 2.76, 2.83, 2.87, 2.96]}, "next_atom_beyond_those_A": 3.06, "Voronoi_volume_A3": 14.7, "Bader_charge_e": 0.62, "moment_muB": -0.0}, "top_over_its_two_ends_eV": {"r²SCAN": [1.11, 0.96]}, "top_over_the_lowest_form_eV": {"r²SCAN": 1.8}}, {"hop": 5, "between_forms": ["E", "E"], "atoms_that_move_A": [["Mo", 3.25], ["Mo", 3.04], ["Mo", 3.04]], "Mo_at_the_top": {"height_A": 0.04, "neighbours_A": {"Mo": [2.49, 2.54, 2.55, 2.57, 2.63, 2.63, 2.79, 3.01, 3.03, 3.19]}, "next_atom_beyond_those_A": 3.63, "Voronoi_volume_A3": 15.3, "Bader_charge_e": -0.1, "moment_muB": -0.0}, "top_over_its_two_ends_eV": {"r²SCAN": [1.82, 1.82]}, "top_over_the_lowest_form_eV": {"r²SCAN": 1.96}}], "lowest_route_along_[001]": {"highest_hop": 3, "migration_barrier_eV": {"r²SCAN": 0.49, "PBEsol": 0.48, "RPBE": 0.45}}, "lowest_route_along_[1-20]": {"hops_in_a_repeat": 21, "repeat_A": {"[001]": 0.0, "[1-20]": 7.05}, "highest_hop": 5, "migration_barrier_eV": {"r²SCAN": 1.96, "PBEsol": 1.85, "RPBE": 1.73}}}], "result": {"in the perfect crystal": {"carried_in_r²SCAN_by": "V in place of Mo, with one Mo vacancy", "activation_energy_eV": {"r²SCAN": 4.58, "PBEsol": 4.4, "RPBE": 4.09}}, "along [001]": {"carried_in_r²SCAN_by": "V as an interstitial, or on a site beside an interstitial Mo atom", "activation_energy_eV": {"r²SCAN": 2.04, "PBEsol": 2.04, "RPBE": 1.96}}, "along [1-20]": {"carried_in_r²SCAN_by": "V as an interstitial, or on a site beside an interstitial Mo atom", "activation_energy_eV": {"r²SCAN": 3.5, "PBEsol": 3.41, "RPBE": 3.24}}, "segregation_energy_eV_negative_if_bound": {"r²SCAN": -0.02, "PBEsol": 0.0, "RPBE": 0.01}, "easiest_top_over_the_lowest_state_in_the_perfect_crystal_eV": {"r²SCAN": 2.02, "PBEsol": 2.04, "RPBE": 1.97}, "easiest_direction_less_the_perfect_crystal_eV": {"r²SCAN": -2.54, "PBEsol": -2.36, "RPBE": -2.14}, "agreement": "The methods agree on the sign. In r²SCAN, PBEsol and RPBE the activation energy is lower along the boundary. They span 0.40 eV, or 16% of the largest.", "with_the_segregation_energy_counted": {"about": "That difference plus the segregation energy is the change in the activation energy of the flux of V, while it's dilute and in equilibrium with the perfect crystal. A strongly bound one soon fills its sites, and then gains less.", "easiest_direction_less_the_perfect_crystal_eV": {"r²SCAN": -2.56, "PBEsol": -2.36, "RPBE": -2.13}, "agreement": "The methods agree on the sign. In r²SCAN, PBEsol and RPBE that flux has a lower activation energy along the boundary. They span 0.43 eV, or 17% of the largest."}, "log10_rates": {"about": "The common logarithm of (kT/h) exp(−E/kT), per second, with that activation energy as E. The prefactor is assumed, and entropies and correlation are left out, so it may be off by a few powers of ten.", "at_100_C": {"easiest direction": {"r²SCAN": -14.7, "PBEsol": -14.7, "RPBE": -13.6, "spread": 1.1}, "perfect crystal": {"r²SCAN": -49.0, "PBEsol": -46.5, "RPBE": -42.3, "spread": 6.7}}, "at_400_C": {"easiest direction": {"r²SCAN": -2.1, "PBEsol": -2.1, "RPBE": -1.5, "spread": 0.6}, "perfect crystal": {"r²SCAN": -21.1, "PBEsol": -19.8, "RPBE": -17.5, "spread": 3.6}}}}, "structures": {"of": "V as an interstitial, or on a site beside an interstitial Mo atom, at the boundary, relaxed in r²SCAN", "cell_A": [[12.6031, 0.0, 0.0], [0.0, 7.0453, 0.0], [0.0, 0.0, 26.1918]], "boundary_at_z_A": 13.1, "symbols": "Mo Mo Mo Mo Mo Mo Mo Mo Mo Mo Mo Mo Mo Mo Mo Mo Mo Mo Mo Mo Mo Mo Mo Mo Mo Mo Mo Mo Mo Mo Mo Mo Mo Mo Mo Mo Mo Mo Mo Mo Mo Mo Mo Mo Mo Mo Mo Mo Mo Mo Mo Mo Mo Mo Mo Mo Mo Mo Mo Mo Mo Mo Mo Mo Mo Mo Mo Mo Mo Mo Mo Mo Mo Mo Mo Mo Mo Mo Mo Mo Mo Mo Mo Mo Mo Mo Mo Mo Mo Mo Mo Mo Mo Mo Mo Mo Mo Mo Mo Mo Mo Mo Mo Mo Mo Mo Mo Mo Mo Mo Mo Mo Mo Mo Mo Mo Mo Mo Mo Mo Mo Mo Mo Mo Mo Mo Mo Mo Mo Mo Mo Mo Mo Mo Mo Mo Mo Mo Mo Mo Mo Mo Mo Mo Mo Mo V", "lowest_form_A": [[9.45, 1.68, 0.0], [4.4, 1.76, 0.13], [6.96, 1.77, 0.29], [11.81, 4.15, 1.01], [2.4, 4.18, 1.03], [8.64, 4.18, 1.04], [5.54, 4.22, 1.05], [0.78, 6.44, 1.41], [10.29, 6.4, 1.43], [3.93, 6.38, 1.48], [7.13, 6.35, 1.51], [11.78, 6.35, 24.68], [2.38, 6.38, 24.72], [8.61, 6.4, 24.76], [5.52, 6.44, 24.79], [0.76, 4.22, 25.15], [10.26, 4.18, 25.15], [3.9, 4.18, 25.16], [7.09, 4.15, 25.18], [11.94, 1.77, 25.9], [1.9, 1.76, 26.06], [11.84, 1.42, 2.26], [2.45, 1.41, 2.36], [8.68, 1.39, 2.44], [5.55, 1.38, 2.48], [0.84, 3.53, 3.01], [10.26, 3.52, 3.02], [4.0, 3.54, 3.06], [7.12, 3.53, 3.08], [11.87, 5.67, 3.64], [2.42, 5.67, 3.68], [8.71, 5.66, 3.71], [5.56, 5.66, 3.73], [0.84, 0.7, 4.38], [10.3, 0.69, 4.4], [3.99, 0.7, 4.44], [7.14, 0.7, 4.45], [11.88, 2.84, 5.08], [2.43, 2.84, 5.11], [8.72, 2.83, 5.15], [5.57, 2.84, 5.18], [0.86, 4.94, 5.78], [10.31, 4.93, 5.78], [4.01, 4.94, 5.83], [7.15, 4.94, 5.84], [11.89, 7.05, 6.46], [2.44, 0.01, 6.51], [8.73, 7.04, 6.53], [5.58, 0.0, 6.57], [0.88, 2.12, 7.18], [10.31, 2.12, 7.19], [4.02, 2.12, 7.26], [7.15, 2.11, 7.26], [11.9, 4.22, 7.84], [2.46, 4.22, 7.89], [8.74, 4.22, 7.92], [5.6, 4.22, 7.97], [0.9, 6.36, 8.57], [10.32, 6.34, 8.56], [4.04, 6.36, 8.65], [7.18, 6.34, 8.68], [11.94, 1.42, 9.23], [2.46, 1.4, 9.35], [8.74, 1.4, 9.32], [5.6, 1.38, 9.42], [0.87, 3.53, 9.96], [10.34, 3.54, 9.97], [4.01, 3.53, 10.04], [7.18, 3.52, 10.07], [11.96, 5.66, 10.54], [2.45, 5.66, 10.61], [8.82, 5.63, 10.71], [5.59, 5.63, 10.82], [0.95, 0.71, 11.56], [10.54, 0.72, 11.23], [4.06, 0.67, 11.64], [11.9, 2.85, 12.01], [2.38, 2.93, 12.06], [8.75, 2.78, 12.03], [5.54, 2.9, 12.08], [0.7, 5.32, 12.81], [10.77, 5.08, 12.81], [3.15, 5.48, 13.09], [8.12, 5.08, 13.37], [5.59, 5.32, 13.39], [0.76, 2.9, 14.11], [10.16, 2.78, 14.16], [3.92, 2.93, 14.14], [7.01, 2.85, 14.18], [11.72, 0.6, 14.57], [2.25, 0.67, 14.55], [8.36, 0.72, 14.97], [5.36, 0.71, 14.64], [0.72, 5.63, 15.38], [10.09, 5.63, 15.48], [3.85, 5.66, 15.58], [6.94, 5.65, 15.65], [11.72, 3.52, 16.13], [2.29, 3.53, 16.15], [8.56, 3.54, 16.22], [5.43, 3.53, 16.23], [0.7, 1.38, 16.77], [10.16, 1.4, 16.88], [3.84, 1.4, 16.84], [6.97, 1.42, 16.96], [11.73, 6.34, 17.51], [2.26, 6.36, 17.54], [8.59, 6.34, 17.63], [5.41, 6.36, 17.62], [0.71, 4.22, 18.22], [10.16, 4.22, 18.27], [3.85, 4.22, 18.3], [7.01, 4.22, 18.35], [11.75, 2.11, 18.93], [2.28, 2.12, 18.93], [8.59, 2.12, 19.0], [5.42, 2.12, 19.01], [0.72, 0.0, 19.62], [10.17, 7.04, 19.67], [3.86, 0.01, 19.68], [7.02, 7.05, 19.74], [11.75, 4.94, 20.35], [2.29, 4.94, 20.36], [8.6, 4.94, 20.41], [5.44, 4.94, 20.42], [0.73, 2.84, 21.01], [10.18, 2.84, 21.05], [3.87, 2.84, 21.08], [7.03, 2.84, 21.12], [11.77, 0.7, 21.74], [2.31, 0.7, 21.75], [8.6, 0.69, 21.8], [5.46, 0.7, 21.82], [0.74, 5.66, 22.46], [10.2, 5.66, 22.49], [3.89, 5.66, 22.51], [7.04, 5.67, 22.56], [11.79, 3.53, 23.11], [2.3, 3.54, 23.13], [8.65, 3.52, 23.17], [5.47, 3.53, 23.18], [0.75, 1.38, 23.72], [10.22, 1.39, 23.75], [3.85, 1.41, 23.83], [7.06, 1.42, 23.93], [7.19, 0.6, 11.62], [9.45, 0.13, 13.1]], "top_of_the_easiest_route_A": [[9.45, 1.68, 0.0], [4.4, 1.76, 0.13], [6.96, 1.77, 0.29], [11.81, 4.15, 1.01], [2.4, 4.18, 1.03], [8.64, 4.18, 1.04], [5.54, 4.22, 1.05], [0.78, 6.44, 1.41], [10.29, 6.4, 1.43], [3.93, 6.38, 1.48], [7.13, 6.35, 1.51], [11.78, 6.35, 24.68], [2.38, 6.38, 24.72], [8.61, 6.4, 24.76], [5.52, 6.44, 24.79], [0.76, 4.22, 25.15], [10.26, 4.18, 25.15], [3.9, 4.18, 25.16], [7.09, 4.15, 25.18], [11.94, 1.77, 25.9], [1.9, 1.76, 26.06], [11.83, 1.42, 2.28], [2.44, 1.41, 2.36], [8.68, 1.4, 2.44], [5.54, 1.39, 2.47], [0.82, 3.53, 3.02], [10.26, 3.53, 3.03], [3.98, 3.54, 3.05], [7.11, 3.53, 3.07], [11.85, 5.67, 3.66], [2.39, 5.67, 3.68], [8.7, 5.66, 3.7], [5.54, 5.66, 3.71], [0.81, 0.7, 4.39], [10.29, 0.7, 4.41], [3.96, 0.7, 4.42], [7.13, 0.7, 4.43], [11.85, 2.84, 5.11], [2.38, 2.85, 5.12], [8.71, 2.84, 5.14], [5.55, 2.85, 5.15], [0.82, 4.95, 5.8], [10.29, 4.94, 5.81], [3.97, 4.95, 5.8], [7.13, 4.96, 5.82], [11.86, 7.06, 6.51], [2.38, 0.0, 6.51], [8.72, 7.06, 6.52], [5.55, 0.01, 6.51], [0.81, 2.12, 7.22], [10.29, 2.12, 7.23], [3.97, 2.14, 7.2], [7.15, 2.13, 7.21], [11.86, 4.23, 7.91], [2.4, 4.24, 7.93], [8.72, 4.23, 7.9], [5.56, 4.25, 7.92], [0.84, 6.35, 8.64], [10.29, 6.36, 8.62], [3.97, 6.33, 8.55], [7.13, 6.36, 8.63], [11.86, 1.4, 9.36], [2.35, 1.41, 9.27], [8.72, 1.41, 9.36], [5.62, 1.44, 9.24], [0.82, 3.52, 10.04], [10.27, 3.54, 10.01], [3.99, 3.6, 9.99], [7.14, 3.54, 10.02], [11.86, 5.66, 10.65], [2.42, 5.61, 10.85], [8.71, 5.68, 10.6], [5.62, 5.64, 10.74], [0.91, 0.63, 11.63], [10.3, 0.72, 11.58], [7.12, 0.66, 11.6], [11.81, 2.88, 12.06], [2.39, 2.79, 12.06], [8.69, 2.85, 12.06], [5.58, 2.8, 12.06], [-0.09, 5.38, 13.14], [10.1, 5.3, 12.79], [2.36, 5.06, 13.54], [7.58, 5.31, 13.0], [5.11, 5.03, 13.3], [0.77, 2.87, 14.16], [10.23, 2.92, 14.12], [3.89, 2.8, 14.21], [7.05, 2.84, 14.16], [11.72, 0.66, 14.53], [2.2, 0.73, 14.82], [8.65, 0.61, 14.52], [5.52, 0.69, 14.76], [0.72, 5.64, 15.6], [10.19, 5.62, 15.39], [3.88, 5.67, 15.61], [7.0, 5.63, 15.5], [11.77, 3.52, 16.16], [2.33, 3.52, 16.25], [8.61, 3.51, 16.16], [5.45, 3.52, 16.21], [0.72, 1.4, 16.88], [10.18, 1.37, 16.79], [3.9, 1.4, 16.93], [7.05, 1.38, 16.84], [11.74, 6.35, 17.55], [2.32, 6.35, 17.62], [8.62, 6.34, 17.54], [5.48, 6.34, 17.6], [0.73, 4.22, 18.3], [10.18, 4.22, 18.24], [3.9, 4.22, 18.33], [7.05, 4.21, 18.28], [11.76, 2.11, 18.95], [2.32, 2.11, 19.0], [8.62, 2.11, 18.95], [5.49, 2.11, 18.99], [0.74, 0.0, 19.68], [10.18, 7.04, 19.64], [3.91, -0.0, 19.71], [7.05, 7.04, 19.69], [11.76, 4.94, 20.36], [2.33, 4.94, 20.4], [8.62, 4.93, 20.37], [5.49, 4.93, 20.41], [0.74, 2.83, 21.04], [10.19, 2.83, 21.03], [3.91, 2.83, 21.09], [7.06, 2.83, 21.09], [11.77, 0.69, 21.75], [2.34, 0.69, 21.78], [8.62, 0.69, 21.77], [5.49, 0.69, 21.81], [0.76, 5.65, 22.48], [10.2, 5.66, 22.48], [3.92, 5.66, 22.52], [7.06, 5.67, 22.53], [11.8, 3.52, 23.12], [2.32, 3.53, 23.15], [8.65, 3.53, 23.15], [5.49, 3.52, 23.18], [0.76, 1.38, 23.73], [10.23, 1.39, 23.75], [3.86, 1.4, 23.84], [7.08, 1.42, 23.92], [4.07, 0.8, 11.03], [3.64, 0.12, 13.03]]}, "notes_on_the_results": {"doubts": ["For V in place of Mo, with one Mo vacancy, at the boundary: its highest hop along [1-20] moves 2 atoms at once, by 5.8 Å in all, in a cell only 7.0 Å wide, so its barrier may depend on that width.", "For V as an interstitial, or on a site beside an interstitial Mo atom, at the boundary: its highest hop along [1-20] moves 3 atoms at once, by 9.3 Å in all, in a cell only 7.0 Å wide, so its barrier may depend on that width."]}, "run_times": ["search for forms and paths on the learned potential PET-MAD, 24 runs (127 to 147 atoms): 3 to 1,911 s each on 8 vCPUs (AMD EPYC, AMD EPYC 9755, Intel Xeon).", "search for forms and paths on the learned potential PET-MAD, 2 runs (145 to 147 atoms): 4,661 to 10,380 s each on 16 vCPUs (AMD EPYC 9755, Intel Xeon 6975P-C).", "force constants on the learned potential PET-MAD, from which DFT's optimiser starts, 41 runs (145 to 147 atoms): 46 to 277 s each on 8 vCPUs (AMD EPYC 9755).", "r²SCAN relaxations of forms, paths and saddles in the DFT code, 44 runs (145 to 147 atoms): 23 to 501 s each on one H100.", "r²SCAN single point, with a search for lower electronic states, in the DFT code, 34 runs (127 to 147 atoms): 25 to 53 s each on one H100.", "PBEsol stresses of the perfect crystal, for its lattice, in the DFT code (1 atoms): 5 s on 16 vCPUs (AMD EPYC).", "PBEsol single point, with a search for lower electronic states, in the DFT code, 17 runs (127 to 147 atoms): 21 to 38 s each on one H100.", "RPBE stresses of the perfect crystal, for its lattice, in the DFT code (1 atoms): 4 s on 16 vCPUs (AMD EPYC).", "RPBE single point, with a search for lower electronic states, in the DFT code, 17 runs (127 to 147 atoms): 19 to 36 s each on one H100.", "r²SCAN single point, with a search for lower electronic states, in the DFT code (146 atoms): 46 s on one H200.", "r²SCAN relaxations of forms, paths and saddles in the DFT code, 9 runs (127 to 128 atoms): 528 to 2,427 s each on 16 vCPUs (AMD EPYC 9755, Intel Xeon 6975P-C, Intel Xeon Platinum 8259CL).", "r²SCAN single point, with a search for lower electronic states, in the DFT code (128 atoms): 265 s on 16 vCPUs (AMD EPYC).", "PBEsol single point, with a search for lower electronic states, in the DFT code (128 atoms): 26 s on one H200.", "RPBE single point, with a search for lower electronic states, in the DFT code (128 atoms): 15 s on one H200."]}